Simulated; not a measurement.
{"material": "amorphous SiO₂/largely crystalline HfO₂ with an oxide layer of 50% Nb and 50% Y", "family": "dipole layers between amorphous silica and largely crystalline hafnia", "design": {"dopant": "Nb", "codopant": "Y", "share": 50}, "added_cations_1e14_per_cm2": {"Nb": 3.63, "Y": 3.63}, "method": "Learned potentials made this structure. NEP89 quenched the two films, and PET-MAD relaxed them, and then, with every mass set to 25 u, melted the middle of the stack at 5000 K, held it at 3200 K for 4.5 ps, cooled it to 1400 K in 9 ps and then to 100 K, and relaxed it. r²SCAN at 500 eV (PAW, Γ point, dipole correction) then relaxed it for up to 12 steps, towards 0.12 eV/Å. Atoms tagged 0 stayed where the potentials put them, and those tagged 2 moved as one body. The undoped stacks' and crystalline oxides' values were calculated beforehand in the DFT code, with the same PAW files. A threshold shift is the vacuum step of a blank, which is the same stack with a layer of HfO₂, less this stack's.", "check_against_measurements": "This method missed its check: for six elements, differences between mean shifts were 0.32 V off, where 0.25 was allowed and predicting no change gives 0.44. That supports a large change's direction, and not its size. The other quantities are unchecked. No measured shift was compared for Nb. Measured with Y alone, in other stacks: −0.14 V for 0.1 nm of its oxide, and −0.22 V for 0.7 nm (Zheng et al., IEEE Transactions on Electron Devices, 2022).", "limits": "There is no silicon channel, gate metal or fixed charge, and the layer was put at the interface by hand. The potentials have no explicit long-range electrostatics. PET-MAD's energies favour large dipoles more than r²SCAN's do, so it probably exaggerates differences between layers. The slab's free faces can set its gap. The melt's height is fixed by an assumed volume for each oxide, which the added thickness mostly repeats.", "note": "This is one small glass. Its step scatters from glass to glass by 0.6 to 1.2 V, depending on the layer, so only the mean of many is a prediction. A state's shares are as the DFT code divides it among the atoms, and another division would give other shares.", "zero_of_the_shifts": "The blank only adds HfO₂ to HfO₂, which should shift nothing, yet its vacuum step lies 0.26 ± 0.05 V from that of the stack with no layer, for an unknown cause. So the zero of these shifts is unsure by about that much, and those from the blank were mostly more negative than the measured ones. This layer's mean shift is negative from the blank and positive from the stack with no layer, so the calculation doesn't show which way it moves a threshold.", "threshold_shift_of_all_cells_V": {"mean": -0.158, "standard_error": 0.061, "cells": 126, "mean_from_the_stack_with_no_layer": 0.104}, "r2SCAN": {"vacuum_step_hafnia_less_silica_eV": -1.475, "slab_gap_eV": 3.356, "highest_filled_state_shares": {"Si": 0.0, "O": 0.96, "Hf": 0.03, "Y": 0.0, "Nb": 0.01}, "lowest_empty_state_shares": {"Si": 0.0, "O": 0.33, "Hf": 0.08, "Y": 0.0, "Nb": 0.59}, "threshold_shift_V": -0.13, "largest_force_left_eV_per_angstrom": 0.103, "dopants": {"Nb": {"effective_coordination_number": 4.51, "oxygen_bond_angstrom": 1.911, "share_of_its_oxygens_on_Si": 0.11, "share_of_its_oxygens_on_Hf": 0.67}, "Y": {"effective_coordination_number": 5.17, "oxygen_bond_angstrom": 2.23, "share_of_its_oxygens_on_Si": 0.43, "share_of_its_oxygens_on_Hf": 0.57}}, "Si_O_Si_bridges": 43, "oxygens_on_one_Si": 10, "O_O_bonds": 0}, "structure_from_the_learned_potentials": {"cell_angstrom": [10.5, 10.5, 30.0], "elements": "Si Si O O Si O O Si O Si Si Si O O O O Si Si O O O O Si O O O O O Si O Si O O O O O Si O Si O Si O O O O O O O O O Si O Si Si Si Si O Si O O O O O Si Si O O O O O O Si O Hf O Hf O O O O O O O O O Hf O Hf Hf O O O O O O Hf Hf O Hf Hf O O O O O O Hf Hf O Hf Hf Hf O O Hf O Hf O O Hf O Hf O O Hf Hf O Hf O O O O O O Hf O O O O Hf O Hf O O Y O O Nb O O Nb O Y O Y O O Nb O Nb Y O O O O O O O", "tags": "011000010001101000101101010110100101011010111000000101110001111011010101222121111121211212211212111121122221112122212222222212112221112211221111111111111111111111111111", "positions_angstrom": [[4.136, 7.156, 6.614], [6.789, 1.662, 16.966], [7.71, 1.793, 10.923], [8.192, 3.64, 8.932], [0.783, 10.255, 6.266], [3.46, 0.611, 9.298], [5.888, 6.121, 8.833], [4.017, 6.413, 11.972], [10.328, 5.417, 8.211], [1.398, 2.364, 6.76], [1.23, 7.497, 6.185], [7.644, 0.467, 11.893], [8.479, 0.662, 13.236], [1.045, 3.868, 6.336], [2.339, 3.13, 10.172], [9.166, 0.664, 9.131], [3.33, 0.616, 7.691], [4.938, 7.411, 9.23], [5.074, 6.346, 13.162], [4.761, 0.127, 7.152], [3.302, 3.274, 15.763], [8.134, 7.066, 11.67], [5.347, 4.935, 7.811], [3.366, 0.714, 11.88], [4.253, 4.158, 8.72], [6.055, 0.157, 17.085], [7.31, 9.97, 7.367], [1.271, 6.571, 10.243], [9.075, 8.224, 11.048], [4.71, 5.647, 6.495], [8.367, 3.18, 10.473], [0.608, 2.029, 8.141], [0.932, 1.259, 5.631], [1.017, 0.682, 10.436], [3.703, 7.352, 8.173], [3.646, 4.945, 11.314], [5.804, 9.42, 7.435], [4.89, 2.655, 10.958], [8.441, 5.582, 12.297], [8.168, 1.87, 6.986], [10.496, 1.547, 9.551], [9.794, 10.191, 6.862], [5.754, 2.624, 16.132], [6.003, 0.437, 12.11], [2.376, 9.054, 10.708], [0.265, 6.257, 5.742], [1.03, 7.616, 7.815], [5.348, 8.243, 6.367], [2.071, 10.156, 7.284], [5.714, 8.797, 8.939], [7.937, 3.423, 7.359], [10.026, 2.847, 10.499], [8.584, 0.428, 7.609], [2.555, 0.173, 10.584], [3.835, 3.663, 10.221], [1.535, 7.83, 11.348], [6.418, 3.913, 7.182], [10.377, 4.962, 6.649], [2.784, 7.264, 5.757], [4.566, 7.343, 10.777], [0.067, 8.379, 11.762], [7.857, 5.596, 13.814], [10.014, 5.318, 12.239], [0.256, 6.779, 8.98], [4.78, 1.506, 12.128], [8.214, 9.597, 11.144], [2.973, 2.084, 7.061], [9.508, 7.677, 9.537], [0.846, 8.879, 5.415], [7.805, 4.373, 11.389], [8.918, 4.305, 6.404], [4.493, 2.284, 15.182], [3.452, 0.196, 24.521], [10.072, 7.193, 23.058], [5.938, 1.944, 22.757], [8.362, 5.624, 20.336], [5.936, 5.443, 22.765], [4.658, 8.425, 14.791], [7.18, 7.245, 20.777], [4.547, 3.64, 20.911], [6.965, 1.835, 18.619], [10.207, 5.303, 19.1], [0.687, 8.942, 22.765], [10.02, 3.453, 20.943], [0.684, 5.444, 22.771], [8.085, 8.377, 17.174], [2.006, 6.914, 17.638], [2.159, 1.944, 24.149], [3.142, 8.729, 20.476], [8.7, 3.692, 24.526], [8.661, 1.949, 22.562], [9.507, 8.642, 18.83], [9.684, 0.187, 20.752], [3.414, 1.951, 22.565], [7.099, 0.338, 20.726], [10.072, 3.694, 23.054], [3.305, 2.114, 20.435], [2.065, 6.858, 20.398], [2.568, 1.753, 17.213], [8.31, 2.051, 20.388], [5.937, 8.943, 22.762], [10.341, 7.312, 14.285], [7.437, 6.118, 18.587], [3.412, 8.942, 22.569], [3.45, 3.693, 24.524], [8.658, 5.442, 22.569], [2.158, 5.442, 24.154], [5.742, 0.219, 19.244], [9.501, 6.947, 16.944], [8.395, 8.976, 20.538], [2.158, 8.942, 24.153], [0.565, 7.242, 19.013], [8.701, 0.196, 24.516], [8.699, 7.193, 24.528], [7.407, 8.942, 24.15], [9.796, 7.232, 20.894], [10.075, 0.194, 23.049], [6.259, 3.692, 24.575], [3.409, 5.442, 22.568], [7.409, 1.944, 24.146], [3.449, 7.192, 24.522], [4.825, 0.194, 23.051], [6.262, 0.195, 24.575], [1.009, 3.692, 24.581], [3.456, 5.385, 20.484], [7.407, 5.442, 24.152], [9.936, 4.431, 15.33], [3.075, 5.408, 16.948], [1.012, 0.194, 24.576], [1.009, 7.195, 24.585], [6.259, 7.194, 24.578], [0.854, 1.987, 15.994], [4.233, 0.214, 20.86], [2.072, 3.869, 20.415], [4.821, 3.693, 23.05], [8.661, 8.94, 22.567], [7.026, 9.033, 18.951], [2.073, 10.357, 17.283], [0.687, 1.945, 22.762], [4.822, 7.191, 23.052], [4.343, 5.7, 18.691], [5.848, 7.178, 19.046], [4.567, 7.177, 20.884], [1.815, 3.898, 17.713], [4.152, 9.41, 16.657], [2.511, 7.004, 12.374], [9.226, 9.894, 16.618], [0.465, 3.526, 19.281], [8.157, 1.875, 16.214], [9.671, 2.222, 18.766], [1.155, 3.758, 15.116], [4.792, 5.727, 15.876], [0.162, 0.063, 18.524], [1.983, 5.418, 15.268], [1.235, 4.365, 11.551], [4.175, 1.64, 18.658], [7.61, 7.596, 15.284], [5.726, 6.984, 14.925], [4.736, 2.257, 13.588], [9.268, 6.297, 15.136], [9.512, 0.857, 15.084], [3.834, 0.892, 15.715], [1.642, 1.722, 19.213], [7.514, 3.841, 20.528], [5.881, 7.813, 17.049], [1.326, 3.236, 13.392], [1.442, 9.124, 19.611], [4.404, 9.004, 18.917]]}, "structure_after_r2SCAN": {"cell_angstrom": [10.5, 10.5, 30.0], "elements": "Si Si O O Si O O Si O Si Si Si O O O O Si Si O O O O Si O O O O O Si O Si O O O O O Si O Si O Si O O O O O O O O O Si O Si Si Si Si O Si O O O O O Si Si O O O O O O Si O Hf O Hf O O O O O O O O O Hf O Hf Hf O O O O O O Hf Hf O Hf Hf O O O O O O Hf Hf O Hf Hf Hf O O Hf O Hf O O Hf O Hf O O Hf Hf O Hf O O O O O O Hf O O O O Hf O Hf O O Y O O Nb O O Nb O Y O Y O O Nb O Nb Y O O O O O O O", "tags": "011000010001101000101101010110100101011010111000000101110001111011010101222121111121211212211212111121122221112122212222222212112221112211221111111111111111111111111111", "positions_angstrom": [[4.136, 7.156, 6.614], [6.475, 1.433, 16.955], [7.682, 1.758, 10.909], [8.192, 3.64, 8.932], [0.783, 10.255, 6.266], [3.46, 0.611, 9.298], [5.888, 6.121, 8.833], [3.971, 6.385, 11.947], [10.328, 5.417, 8.211], [1.398, 2.364, 6.76], [1.23, 7.497, 6.185], [7.583, 0.415, 11.846], [8.396, 0.551, 13.206], [1.045, 3.868, 6.336], [2.31, 3.111, 10.118], [9.166, 0.664, 9.131], [3.33, 0.616, 7.691], [4.938, 7.411, 9.23], [5.009, 6.243, 13.145], [4.761, 0.127, 7.152], [3.033, 3.091, 15.717], [8.085, 7.045, 11.627], [5.347, 4.935, 7.811], [3.311, 0.656, 11.87], [4.253, 4.158, 8.72], [5.704, -0.044, 17.069], [7.31, 9.97, 7.367], [1.27, 6.558, 10.231], [9.042, 8.198, 11.021], [4.71, 5.647, 6.495], [8.34, 3.145, 10.462], [0.608, 2.029, 8.141], [0.932, 1.259, 5.631], [0.999, 0.662, 10.422], [3.703, 7.352, 8.173], [3.585, 4.931, 11.28], [5.804, 9.42, 7.435], [4.828, 2.634, 10.974], [8.399, 5.55, 12.22], [8.168, 1.87, 6.986], [10.492, 1.541, 9.544], [9.794, 10.191, 6.862], [5.451, 2.455, 16.188], [5.945, 0.401, 12.066], [2.335, 9.022, 10.661], [0.265, 6.257, 5.742], [1.03, 7.616, 7.815], [5.348, 8.243, 6.367], [2.071, 10.156, 7.284], [5.714, 8.797, 8.939], [7.937, 3.423, 7.359], [9.998, 2.82, 10.497], [8.584, 0.428, 7.609], [2.529, 0.138, 10.555], [3.8, 3.646, 10.203], [1.503, 7.812, 11.335], [6.418, 3.913, 7.182], [10.377, 4.962, 6.649], [2.784, 7.264, 5.757], [4.551, 7.328, 10.774], [0.03, 8.344, 11.756], [7.822, 5.494, 13.726], [9.971, 5.304, 12.101], [0.256, 6.779, 8.98], [4.713, 1.459, 12.114], [8.168, 9.564, 11.084], [2.973, 2.084, 7.061], [9.5, 7.667, 9.518], [0.846, 8.879, 5.415], [7.736, 4.335, 11.349], [8.918, 4.305, 6.404], [4.248, 2.113, 15.167], [3.1, -0.062, 24.466], [9.72, 6.936, 23.002], [5.586, 1.687, 22.702], [8.081, 5.432, 20.27], [5.584, 5.186, 22.709], [4.491, 8.3, 14.736], [6.828, 6.984, 20.724], [4.216, 3.374, 20.858], [6.668, 1.591, 18.6], [9.917, 5.067, 19.044], [0.335, 8.684, 22.71], [9.71, 3.194, 20.885], [0.332, 5.187, 22.715], [7.843, 8.066, 17.224], [1.802, 6.725, 17.563], [1.807, 1.687, 24.094], [2.822, 8.459, 20.411], [8.348, 3.435, 24.471], [8.309, 1.692, 22.506], [9.21, 8.406, 18.843], [9.368, -0.056, 20.708], [3.062, 1.694, 22.51], [6.779, 0.114, 20.695], [9.72, 3.436, 22.999], [2.97, 1.863, 20.384], [1.759, 6.578, 20.272], [2.272, 1.543, 17.15], [7.998, 1.84, 20.322], [5.585, 8.685, 22.707], [10.202, 7.177, 14.254], [7.272, 6.115, 18.468], [3.06, 8.684, 22.513], [3.098, 3.436, 24.468], [8.306, 5.185, 22.514], [1.806, 5.185, 24.099], [5.422, -0.015, 19.214], [9.426, 6.766, 16.944], [8.062, 8.762, 20.498], [1.806, 8.685, 24.097], [0.271, 6.997, 18.868], [8.348, -0.061, 24.461], [8.347, 6.936, 24.472], [7.055, 8.685, 24.095], [9.469, 6.974, 20.853], [9.723, -0.063, 22.994], [5.907, 3.435, 24.52], [3.057, 5.185, 22.512], [7.057, 1.687, 24.091], [3.097, 6.935, 24.467], [4.473, -0.063, 22.996], [5.91, -0.062, 24.52], [0.657, 3.435, 24.526], [3.15, 5.131, 20.426], [7.055, 5.185, 24.097], [9.713, 4.238, 15.221], [2.827, 5.197, 16.889], [0.66, -0.063, 24.52], [0.657, 6.938, 24.53], [5.907, 6.937, 24.523], [0.594, 1.803, 15.898], [3.904, -0.05, 20.806], [1.752, 3.626, 20.365], [4.469, 3.436, 22.995], [8.309, 8.682, 22.512], [6.704, 8.822, 18.924], [1.769, 10.157, 17.202], [0.335, 1.688, 22.707], [4.47, 6.934, 22.996], [4.09, 5.447, 18.646], [5.53, 6.971, 18.999], [4.24, 6.924, 20.833], [1.535, 3.692, 17.676], [3.83, 9.205, 16.58], [2.487, 7.01, 12.369], [8.945, 9.649, 16.663], [0.164, 3.29, 19.213], [7.826, 1.597, 16.166], [9.369, 1.987, 18.7], [0.931, 3.562, 15.008], [4.516, 5.561, 15.804], [-0.141, -0.179, 18.494], [1.733, 5.228, 15.208], [1.192, 4.319, 11.504], [3.859, 1.41, 18.624], [7.443, 7.34, 15.329], [5.524, 6.844, 14.956], [4.611, 2.151, 13.599], [9.149, 6.14, 15.102], [9.275, 0.612, 15.122], [3.554, 0.716, 15.645], [1.324, 1.496, 19.146], [7.224, 3.647, 20.401], [5.605, 7.604, 16.995], [1.182, 3.101, 13.28], [1.147, 8.867, 19.526], [4.1, 8.735, 18.86]]}, "run_times": ["melt and quench of 2 cells with the learned potential PET-MAD, 64 runs (168 atoms): 2,430 to 6,181 s each on 4 vCPUs (AMD EPYC, Intel Xeon).", "r²SCAN relaxation, 128 runs (168 atoms): 105 to 1,023 s each on 16 vCPUs (AMD EPYC, Intel Xeon).", "HSE06 single point, 4 runs (168 atoms): 433 to 1,474 s each on 16 vCPUs (AMD EPYC, Intel Xeon)."]}